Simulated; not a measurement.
{"step": "CHCCHCHCHCHO* → CHCCHCCHCHO* + H*", "face": "Ru(0001)", "about": "Part of a network of reactions for the thermal atomic layer deposition of Ru on itself. The slab was cut from the crystal at rev-vdW-DF2's lattice (a = 2.711, c = 4.276 Å), and is 6.4 Å thick, with its lowest 50% of atoms held. In rev-vdW-DF2's tests of this slab with Cl, CO and an adatom, a finer k-mesh than the energies' moved an energy of adsorption by up to 0.01 eV (0.5%), a wider cell (where the site was the same) by 0.01 eV (0.6%), and more held layers by 0.07 eV (3.3%), where the percentages are of those energies' mean size.", "method": "Plane-wave PAW DFT in our DFT code. rev-vdW-DF2 made the structures and vibrations, from starts that learned potentials proposed, and r²SCAN+rVV10, optB88-vdW and RPBE are single points on those structures. optB88-vdW is close kin to rev-vdW-DF2, so their agreement shows little, and RPBE has no dispersion, so it binds large fragments too weakly. A star marks what is adsorbed. Each fragment is alone in its cell on a clean face, where a film that grows is crowded and rough. Energies are electronic, with no zero-point energy unless they say so. The slab is Ru64, with its lowest 32 atoms held, in a cell of 1.02 nm² by 22.5 Å, with a dipole correction. Its k-mesh is 2×2 shifted for structures and 3×3 shifted for energies, which are extrapolated from a Gaussian smearing of 0.2 eV. Each energy had a search for lower electronic states. rev-vdW-DF2's also tested for a magnet, and the other methods have spin only where it found one. Wavenumbers are with the slab held still, so by the reduced mass the stretch of a bond to one of its atoms is too low, by up to about half where that atom is much the lighter. Reactants and products are each at their lowest found, and apart, from runs that aren't among those timed here. Atoms count as bonded within 1.22 times the sum of their covalent radii plus 0.1 Å, and hollows of different stacking aren't told apart.", "search": "The learned potential PET-MAD began 18 scans and 40 guesses with the bonds half made, and refined the lowest, which it also tried at 24 other places. Another learned potential climbed from 32 copies of the lowest tops. DFT tried 3 of the lowest paths, and a lower one may exist. Moves between sites and conformers are taken to be faster than the step. One calculator jumped between all these structures, which is the likely cause of any warning on its trajectory's energy.", "known_errors": ["Against 15 barriers of small molecules on Ru, Rh, Ir and NiAl, derived from measurements (three are those of functionals that match molecular beams, one of them RPBE), the mean absolute error was 0.41 eV (46% of the mean size) in rev-vdW-DF2, 0.50 (55%) in r²SCAN+rVV10, 0.35 (39%) in optB88-vdW and 0.16 (18%) in RPBE. On average rev-vdW-DF2 put the 7 from the gas 0.56 eV (77%) too low, the 5 splittings on the surface 0.29 eV (31%) too low and the 3 recombinations 0.28 eV (22%) too high. In rev-vdW-DF2, 29 differences between them of over 0.2 eV (0.87 on average) were 58% off, and 86% had the right sign. So rev-vdW-DF2 missed our pass mark (0.2 eV and 25%, with differences under 50% off and 85% right in sign). RPBE met it. Trends between faces are barely tested. No measured case had a halogen, a precursor or a large ligand, or was on Mo or a silicide.", "A random 162 steps were searched again on PET-MAD alone, about three times as hard and from another seed. In rev-vdW-DF2 its top was over 0.1 eV lower (about 14% of a typical barrier) in 24, and that much higher in 11. Only 10 of the lower ones were converged saddles that lead to the products, and those were at most 0.5 eV lower.", "As a test of the program alone, VASP made r²SCAN+rVV10 single points on the same structures for 1099 steps of smaller fragments without spin. Its barriers differed from our DFT code's by a mean 0.004 eV (0.6% of their mean size), and by at most 0.03."], "outcome": "The top is a saddle that was converged on DFT's forces, with a negative curvature along its mode. DFT relaxations from its two sides gave the structures before and after it. Those could stop at 0.05 eV/Å, so either may be a shelf and no true minimum.", "top_above_the_reactants_eV": {"rev-vdW-DF2": 0.37, "r²SCAN+rVV10": 0.37, "optB88-vdW": 0.42, "RPBE": 0.41, "range": "0.05 eV, 13% of their mean size (0.05 eV without RPBE)"}, "reaction_energy_eV": {"rev-vdW-DF2": -0.34, "r²SCAN+rVV10": -0.4, "optB88-vdW": -0.24, "RPBE": -0.25, "range": "0.16 eV, 52% of their mean size (0.16 eV without RPBE)", "signs": "agree"}, "rates": {"about": "By transition-state theory, at kT/h over the highest in free energy of the top and the two sides, with no tunnelling, diffusion or count of equivalent paths. Where two fragments meet, a constant is per site, and is to be multiplied by both coverages. The adsorbate's atoms vibrate harmonically on a rigid slab, with imaginary modes and those under 50 cm⁻¹ raised to that, which understates the entropy of what is loosely bound.", "°C": [200, 300, 400], "forward": {"rev-vdW-DF2_zero_point_change_to_the_top_eV": -0.13, "rev-vdW-DF2_prefactor_over_the_top_at_300_°C_per_s": "1.0e+13", "log10_rate_constant_per_s": {"rev-vdW-DF2": [10.4, 10.9, 11.3], "r²SCAN+rVV10": [10.4, 10.9, 11.3], "optB88-vdW": [9.9, 10.5, 10.9], "RPBE": [10.0, 10.6, 11.0], "range": [0.5, 0.4, 0.4], "range_without_RPBE": [0.5, 0.4, 0.4]}}, "backward": {"rev-vdW-DF2_zero_point_change_to_the_top_eV": 0.03, "rev-vdW-DF2_prefactor_over_the_top_at_300_°C_per_s": "2.0e+13", "log10_rate_constant_per_s": {"rev-vdW-DF2": [5.4, 6.9, 7.9], "r²SCAN+rVV10": [4.7, 6.3, 7.4], "optB88-vdW": [6.0, 7.3, 8.2], "RPBE": [5.9, 7.2, 8.2], "range": [1.3, 1.0, 0.8], "range_without_RPBE": [1.3, 1.0, 0.8]}}}, "in_rev-vdW-DF2": {"apart": {"CHCCHCHCHCHO*": "C to 3 Ru (×2); C to 1 Ru (×3); C to 2 Ru; H to 1 Ru; O to 1 Ru", "CHCCHCCHCHO*": "C to 2 Ru (×2); C to 1 Ru (×2); C to 3 Ru (×2); H to 1 Ru; O to 1 Ru", "H*": "H to 3 Ru"}, "along_the_path": {"before": {"eV_against_the_top_on_the_structures_mesh": -0.36, "parting_C6–H7_Å": 1.14, "bonded": "C to 3 Ru (×2); C to 1 Ru (×3); C to 2 Ru; O to 1 Ru"}, "top": {"eV_against_the_top_on_the_structures_mesh": 0.0, "parting_C6–H7_Å": 1.59, "bonded": "C to 3 Ru (×3); C to 1 Ru (×3); H to 1 Ru; O to 1 Ru"}, "after": {"eV_against_the_top_on_the_structures_mesh": -0.56, "parting_C6–H7_Å": 2.93, "bonded": "C to 3 Ru (×3); C to 1 Ru (×3); H to 3 Ru; O to 1 Ru"}}, "at_the_top": {"bonds_to_the_slab_Å": {"C1–Ru(s)": [2.16, 2.25, 2.26], "C3–Ru(s)": [2.04, 2.25, 2.33], "C4–Ru(s)": [2.2], "C6–Ru(s)": [2.11, 2.32, 2.54], "H7–Ru(s)": [1.68], "C8–Ru(s)": [2.21], "C10–Ru(s)": [2.51], "O12–Ru(s)": [2.05]}, "own_bonds_Å": {"C1–C3": 1.4, "C3–C4": 1.43, "C4–C6": 1.45, "C6–C8": 1.45, "C8–C10": 1.43, "C10–O12": 1.31}, "bader_charge_e": -1.29, "bader_charges_e": {"C1": -0.35, "C3": -0.34, "C4": -0.06, "C6": -0.2, "C8": -0.12, "C10": 0.63, "O12": -1.06}, "work_function_eV": {"clean": 5.3, "with_it": 4.54}, "d_band_centre_of_the_bonded_atoms_when_clean_eV": -1.46, "largest_move_of_a_slab_atom_Å": 0.15, "wavenumbers_cm-1": "835i 111 121 202 228 238 275 345 388 421 427 453 465 512 526 561 718 739 769 795 852 892 956 998 1114 1129 1246 1270 1377 1386 1423 1787 2886 3000 3025 3028", "structure_Å": "C1 0.00 0.00 1.61; H2 -0.46 0.26 2.57; C3 1.34 -0.41 1.51; C4 2.51 -0.92 2.16; H5 2.44 -1.67 2.95; C6 3.80 -0.42 1.72; H7 3.86 1.17 1.77; C8 4.99 -1.10 2.20; H9 4.87 -2.02 2.77; C10 6.31 -0.54 2.19; H11 7.11 -1.20 2.58; O12 6.60 0.73 2.05; Ru(s) -0.12 -1.50 0.06; Ru(s) -1.38 0.84 0.04; Ru(s) 1.29 1.00 0.04; Ru(s) 2.63 -1.51 0.04; Ru(s) 5.38 -1.50 0.06; Ru(s) 3.98 0.93 0.11; Ru(s) 6.74 0.88 0.02"}}, "run_times": ["a search for a fragment's poses with the learned potential PET-MAD (76 atoms): 225 s on 16 vCPUs (AMD EPYC).", "a search for a step's saddles with the learned potential PET-MAD (76 atoms): 516 s on 16 vCPUs (AMD EPYC).", "rev-vdW-DF2 search for a saddle and its ends in our DFT code, with the learned potential PET-MAD choosing the steps, 2 runs (76 atoms): 271 to 418 s each on 16 vCPUs (AMD EPYC).", "rev-vdW-DF2 relaxation of a slab in our DFT code (64 atoms): 29 s on 16 vCPUs (AMD EPYC).", "rev-vdW-DF2 single point on a slab in our DFT code, with a search for lower electronic states, 3 runs (64 to 76 atoms): 16 to 310 s each on 16 vCPUs (AMD EPYC).", "r²SCAN+rVV10 single point on a slab in our DFT code, with a search for lower electronic states, 2 runs (64 to 76 atoms): 120 to 130 s each on 16 vCPUs (AMD EPYC).", "optB88-vdW single point on a slab in our DFT code, with a search for lower electronic states, 2 runs (64 to 76 atoms): 32 to 44 s each on 16 vCPUs (AMD EPYC).", "RPBE single point on a slab in our DFT code, with a search for lower electronic states, 2 runs (64 to 76 atoms): 24 to 40 s each on 16 vCPUs (AMD EPYC).", "searches for saddles and their ends with a learned potential, and not DFT (76 atoms): 12 s on one shared H100.", "rev-vdW-DF2 force constants of an adsorbate by finite differences in our DFT code, 2 runs (76 atoms): 400 to 418 s each on 16 vCPUs (AMD EPYC)."]}